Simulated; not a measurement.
{"formula": "RbVSbI6", "space_group": "P312", "property": "electric field gradients and quadrupole couplings", "method": {"name": "r²SCAN+U+rVV10 (U = 1 eV on V)", "program": "dft", "known_error": "In our tests on 74 crystals, none a known magnet or with a U, 83 quadrupole couplings lay typically 10% from the measured ones, but small ones can be far off, and in four salts with nearly degenerate d orbitals Fe's Mössbauer splittings were mostly 1.6 to 3 times too large."}, "notes": ["The gradients are for atoms at rest. Vzz is the tensor's principal value of largest size. A coupling is the size of eQVzz/h, for the isotope's tabulated quadrupole moment Q (Stone, IAEA, INDC(NDS)-0833, 2021).", "Spin–orbit coupling is left out, which can move the gradients at and beside Sb and I. In our tests it moved some heavy elements' by next to nothing, and Bi's in Bi₂Se₃ by over half.", "The gradients are those of the magnetic state, whose order, uneven filling of the orbitals or slight distortion can give a site a gradient or an asymmetry that the structure's symmetry forbids. Where it makes a site's atoms differ, the largest is given. An NQR line leaves out the hyperfine field of that order, which would split it.", "The remaining notes are on the crystal's structure and ground state.", "In our tests on five chlorides and bromides, the gap in r²SCAN with a U was up to 1.5 eV too narrow.", "With spin–orbit coupling a gap in r²SCAN+U+rVV10 is usually too narrow, so it needn't be nearer the real one than the gap without.", "r²SCAN+U+rVV10 can choose the wrong magnetic order, or give one to a crystal that really has none."], "caution": "Some of these results are doubtful; see the notes after them.", "structure": {"cell": {"a": 7.594, "c": 7.807}, "sites": [["Rb", "1a", 0, 0, 0], ["V", "1d", "1/3", "2/3", 0.5], ["Sb", "1f", "2/3", "1/3", 0.5], ["I", "6l", 0.0161, 0.3766, 0.7175]], "relaxed_in": "r²SCAN+U+rVV10 (U = 1 eV on V)", "starting_structure": "a calculated one from the Alexandria database"}, "values": {"sites": {"Rb": {"Vzz_1e21_V_per_m2": -1.66, "asymmetry": 0.0, "isotope": "87Rb", "quadrupole_coupling_size_MHz": 5.36, "highest_NQR_line_MHz": 2.68}, "V": {"Vzz_1e21_V_per_m2": 0.121, "asymmetry": 0.03, "isotope": "51V", "quadrupole_coupling_size_MHz": 0.152, "highest_NQR_line_MHz": 0.033}, "Sb": {"Vzz_1e21_V_per_m2": 0.88, "asymmetry": 0.18, "isotope": "121Sb", "quadrupole_coupling_size_MHz": 11.6, "highest_NQR_line_MHz": 3.45}, "I": {"Vzz_1e21_V_per_m2": 31.4, "asymmetry": 0.99, "isotope": "127I", "quadrupole_coupling_size_MHz": 523, "highest_NQR_line_MHz": 139}}}, "ground_state": {"method": "r²SCAN+U+rVV10", "program": "dft", "energy_above_hull_meV_per_atom": 54, "magnetic_order": "antiferromagnetic"}, "notes_on_the_results": {"notes": ["By Löwdin's projections, I's p orbital along the axis of Vzz holds 1.62 electrons, and the two across it 1.88 each on average. These counts move charge from anions to cations, so they compare only between sites with like neighbours, and to about 0.03 electron. In our tests such counts followed large changes of a gradient, but not always those of about 10%.", "Where the asymmetry is near 1, Vzz's sign and axis say little.", "The remaining notes are on the crystal's structure and ground state.", "The spins lie 7.6 Å or more apart and hardly couple, so they would be paramagnetic at all but the lowest temperatures.", "The ground state's band edges weren't searched for again with spin–orbit coupling, so its gap with that may be too wide."]}, "run_times": {"this_property": ["r²SCAN+U+rVV10 single point with electric field gradients (18 atoms, 90 k-points, spin-polarised): 4.7 min on 16 vCPUs (Intel Xeon).", "r²SCAN+U+rVV10 single point (18 atoms, 90 k-points, spin-polarised): 5.3 min on 16 vCPUs (Intel Xeon).", "Together these used 2.7 vCPU-hours."]}}